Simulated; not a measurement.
{"formula": "Mg2AuIn2", "space_group": "I4/mmm", "property": "Bader charges", "method": {"name": "r²SCAN, with Bader's analysis of the density", "program": "our DFT code", "known_error": "In our tests on over 100 crystals, our DFT code's and VASP's mean charges of an element differed by 0.01 e in the median, and by about 0.3 e at most, in perchlorates, where our DFT code's match a calculation with all the electrons."}, "notes": ["A Bader charge is not an oxidation state: in a salt it's usually smaller, and in an alloy it also counts how the atoms share the space.", "Our own script averages the atoms' charges, and gives any maximum of the density on a bond between two like atoms of a non-metal or metalloid to those atoms.", "Electrons between the atoms, as in an electride, count as an atom's unless the density has a maximum there.", "The values leave out spin–orbit coupling."], "structure": {"cell": {"a": 3.182, "c": 21.308}, "sites": [["Mg", "4e", 0, 0, 0.4212], ["Au", "2a", 0, 0, 0], ["In", "4e", 0, 0, 0.1892]], "relaxed_in": "r²SCAN", "starting_structure": "a calculated one from the Alexandria database"}, "values": {"mean_charges_e": {"Mg": 1.53, "Au": -2.11, "In": -0.48}, "mean_basin_volumes_Å3": {"Mg": 6.9, "Au": 33.6, "In": 30.3}}, "ground_state": {"method": "r²SCAN", "program": "our DFT code", "energy_above_hull_meV_per_atom": 46, "magnetic_order": "none"}, "run_times": {"this_property": ["Our DFT code, r²SCAN single point with Bader charges (5 atoms, 1,024 k-points): 25 s on 4 vCPUs (Intel Xeon)."]}}